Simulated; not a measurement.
{"material": "amorphous SiO₂/largely crystalline HfO₂ with an oxide layer of 75% Al and 25% Hg", "family": "dipole layers between amorphous silica and largely crystalline hafnia", "design": {"dopant": "Al", "codopant": "Hg", "share": 25}, "added_cations_1e14_per_cm2": {"Al": 5.44, "Hg": 1.81}, "method": "Learned potentials made this structure. NEP89 quenched the two films, and PET-MAD relaxed them, and then, with every mass set to 25 u, melted the middle of the stack at 5000 K, held it at 3200 K for 4.5 ps, cooled it to 1400 K in 9 ps and then to 100 K, and relaxed it. r²SCAN at 500 eV (PAW, Γ point, dipole correction) then relaxed it for up to 12 steps, towards 0.12 eV/Å. Atoms tagged 0 stayed where the potentials put them, and those tagged 2 moved as one body. The undoped stacks' and crystalline oxides' values were calculated beforehand in the DFT code, with the same PAW files. A threshold shift is the vacuum step of a blank, which is the same stack with a layer of HfO₂, less this stack's.", "check_against_measurements": "This method missed its check: for six elements, differences between mean shifts were 0.32 V off, where 0.25 was allowed and predicting no change gives 0.44. That supports a large change's direction, and not its size. The other quantities are unchecked. Measured with Al alone, in other stacks: +40 mV for each 10¹⁴/cm² (Suarez-Segovia et al., IEEE Electron Device Letters), and +0.12 V for 0.56 nm of its oxide (Zheng et al., IEEE Transactions on Electron Devices, 2022). No measured shift was compared for Hg.", "limits": "There is no silicon channel, gate metal or fixed charge, and the layer was put at the interface by hand. The potentials have no explicit long-range electrostatics. PET-MAD's energies favour large dipoles more than r²SCAN's do, so it probably exaggerates differences between layers. The slab's free faces can set its gap. The melt's height is fixed by an assumed volume for each oxide, which the added thickness mostly repeats.", "note": "This is one small glass. Its step scatters from glass to glass by 0.6 to 1.2 V, depending on the layer, so only the mean of many is a prediction. A state's shares are as the DFT code divides it among the atoms, and another division would give other shares.", "zero_of_the_shifts": "The blank only adds HfO₂ to HfO₂, which should shift nothing, yet its vacuum step lies 0.26 ± 0.05 V from that of the stack with no layer, for an unknown cause. So the zero of these shifts is unsure by about that much, and those from the blank were mostly more negative than the measured ones.", "threshold_shift_of_all_cells_V": {"mean": -0.363, "standard_error": 0.088, "cells": 101, "mean_from_the_stack_with_no_layer": -0.082}, "left_out_of_the_mean_because": "the gap was under 0.2 eV", "r2SCAN": {"vacuum_step_hafnia_less_silica_eV": -0.635, "slab_gap_eV": 0.044, "highest_filled_state_shares": {"O": 0.96, "Si": 0.0, "Hf": 0.04, "Al": 0.0, "Hg": 0.0}, "lowest_empty_state_shares": {"O": 0.96, "Si": 0.0, "Hf": 0.03, "Al": 0.01, "Hg": 0.0}, "threshold_shift_V": -0.754, "largest_force_left_eV_per_angstrom": 0.116, "dopants": {"Al": {"effective_coordination_number": 4.27, "oxygen_bond_angstrom": 1.804, "share_of_its_oxygens_on_Si": 0.32, "share_of_its_oxygens_on_Hf": 0.73}, "Hg": {"effective_coordination_number": 1.56, "oxygen_bond_angstrom": 2.236, "share_of_its_oxygens_on_Si": 0.33, "share_of_its_oxygens_on_Hf": 0.67}}, "Si_O_Si_bridges": 42, "oxygens_on_one_Si": 12, "O_O_bonds": 0}, "structure_from_the_learned_potentials": {"cell_angstrom": [10.5, 10.5, 28.0], "elements": "O O O Si O O Si Si O O O O O O Si O O Si Si O O O Si O O Si Si Si Si O O O Si Si O O O O O O O O O Si O Si O O O O O O Si Si Si O Si O Si O Si O O Si O Si Si O O O O O O O Hf O O O Hf O O O Hf O O O O Hf Hf Hf O Hf Hf Hf O Hf Hf O Hf O Hf Hf O O O Hf Hf O O O O O Hf O O O Hf O O O Hf Hf O Hf O Hf Hf O O O O O O O O O Hf O O O O O O O O Al O O Al Al O O O O O Al O Al O Al Hg Hg O", "tags": "0010101110110011100001100000111101010111100011001100110001111111000011002121222112111212221121211121112122122111121222122221211111122211222212121111111111111111111", "positions_angstrom": [[1.993, 1.491, 8.622], [4.124, 2.274, 7.225], [1.298, 8.661, 12.579], [9.264, 4.665, 5.7], [8.646, 8.715, 9.57], [5.684, 2.677, 5.193], [4.788, 9.707, 9.247], [3.924, 4.848, 10.404], [8.033, 0.652, 10.072], [8.797, 4.752, 7.255], [7.59, 6.509, 14.503], [1.02, 5.667, 9.314], [2.145, 7.383, 7.685], [10.11, 0.345, 8.377], [6.881, 5.202, 10.587], [8.934, 1.567, 14.736], [3.71, 3.659, 9.305], [0.971, 0.713, 7.614], [4.201, 2.12, 5.619], [4.209, 0.537, 5.257], [8.827, 8.846, 5.71], [6.693, 1.233, 12.374], [8.708, 10.213, 8.954], [0.707, 1.694, 6.331], [6.186, 9.282, 5.69], [2.077, 8.446, 6.452], [9.853, 7.606, 6.02], [4.667, 9.713, 6.078], [3.392, 0.372, 15.824], [4.411, 7.788, 12.222], [7.231, 6.745, 10.846], [6.828, 4.799, 9.006], [0.854, 7.152, 8.649], [9.191, 3.307, 10.918], [7.365, 2.613, 7.324], [5.395, 4.762, 11.154], [4.688, 10.034, 7.666], [3.426, 9.154, 10.025], [0.695, 6.263, 11.848], [0.739, 8.119, 9.96], [1.971, 1.15, 15.884], [10.065, 7.369, 7.646], [2.804, 2.816, 5.046], [7.881, 3.848, 8.242], [5.458, 0.407, 10.119], [6.79, 0.302, 11.09], [1.689, 9.894, 7.057], [1.978, 3.761, 7.323], [0.208, 3.835, 10.961], [3.827, 6.405, 9.953], [3.549, 8.567, 5.777], [7.71, 10.076, 7.713], [4.288, 7.834, 10.619], [1.146, 5.106, 10.857], [2.926, 2.761, 8.192], [8.186, 3.61, 5.027], [1.425, 3.113, 5.938], [5.566, 8.306, 9.626], [8.928, 6.5, 15.417], [7.053, 9.279, 11.62], [8.017, 8.164, 10.969], [9.329, 8.005, 11.887], [8.028, 4.39, 11.374], [0.409, 7.828, 11.555], [9.304, 6.249, 5.284], [7.235, 2.443, 5.702], [7.643, 9.903, 6.103], [7.726, 0.898, 5.411], [8.838, 3.135, 9.337], [2.632, 4.621, 11.348], [0.268, 4.088, 5.367], [0.856, 7.983, 5.468], [8.127, 4.86, 22.92], [9.442, 8.367, 19.213], [1.583, 3.107, 22.544], [0.147, 10.244, 14.081], [8.125, 1.36, 22.916], [0.112, 10.108, 21.159], [9.498, 8.357, 21.445], [3.482, 9.901, 17.183], [9.407, 4.99, 15.735], [0.11, 3.109, 21.157], [5.203, 4.944, 17.607], [6.98, 8.246, 18.602], [1.074, 6.551, 17.162], [2.834, 10.115, 20.961], [4.022, 8.647, 19.38], [1.584, 10.108, 22.546], [1.584, 6.606, 22.54], [6.834, 6.607, 22.548], [3.902, 1.201, 19.379], [10.461, 0.628, 15.888], [4.25, 8.36, 21.443], [2.519, 10.186, 18.943], [2.878, 8.36, 22.912], [8.102, 10.127, 18.74], [8.253, 6.574, 18.825], [6.659, 5.552, 18.724], [6.83, 3.107, 22.545], [4.568, 3.667, 13.971], [3.116, 3.022, 18.705], [6.242, 4.991, 14.263], [0.435, 1.358, 22.972], [6.19, 0.031, 18.081], [2.878, 4.857, 22.911], [9.498, 1.358, 21.445], [10.408, 3.021, 18.749], [5.687, 8.361, 22.973], [5.36, 3.106, 21.155], [3.427, 4.124, 16.788], [9.301, 1.35, 19.383], [3.925, 4.896, 19.359], [5.216, 8.661, 17.713], [2.836, 6.609, 20.957], [10.12, 2.585, 16.854], [5.362, 6.609, 21.158], [4.245, 1.357, 21.445], [0.437, 4.86, 22.97], [9.19, 10.235, 17.173], [8.086, 10.108, 20.961], [6.833, 10.108, 22.545], [9.496, 4.858, 21.445], [8.128, 8.358, 22.918], [8.393, 3.203, 15.868], [0.437, 8.355, 22.971], [2.448, 6.399, 18.704], [4.09, 7.988, 14.291], [7.482, 3.443, 13.948], [4.685, 1.316, 16.0], [1.497, 1.608, 18.729], [7.417, 2.144, 17.119], [8.084, 6.608, 20.962], [0.112, 6.607, 21.151], [5.686, 4.858, 22.97], [6.56, 4.529, 16.109], [9.402, 4.844, 19.272], [4.249, 4.858, 21.441], [5.684, 1.357, 22.971], [2.831, 3.103, 20.958], [2.876, 1.359, 22.92], [5.153, 3.003, 18.196], [8.082, 3.111, 20.961], [1.5, 8.371, 18.812], [5.364, 10.109, 21.152], [10.26, 7.137, 14.669], [0.117, 8.141, 17.592], [3.43, 9.923, 14.496], [4.506, 5.975, 14.788], [0.852, 8.644, 14.462], [3.409, 4.496, 15.06], [1.782, 4.753, 14.668], [2.229, 7.492, 14.791], [8.968, 7.228, 16.918], [0.69, 9.151, 16.238], [9.211, 2.118, 11.955], [1.141, 6.139, 15.408], [1.51, 4.358, 18.799], [5.795, 1.603, 17.344], [5.351, 8.41, 15.747], [8.059, 1.93, 13.237], [3.514, 2.214, 12.949], [1.644, 0.524, 12.697], [4.1, 6.756, 17.607]]}, "structure_after_r2SCAN": {"cell_angstrom": [10.5, 10.5, 28.0], "elements": "O O O Si O O Si Si O O O O O O Si O O Si Si O O O Si O O Si Si Si Si O O O Si Si O O O O O O O O O Si O Si O O O O O O Si Si Si O Si O Si O Si O O Si O Si Si O O O O O O O Hf O O O Hf O O O Hf O O O O Hf Hf Hf O Hf Hf Hf O Hf Hf O Hf O Hf Hf O O O Hf Hf O O O O O Hf O O O Hf O O O Hf Hf O Hf O Hf Hf O O O O O O O O O Hf O O O O O O O O Al O O Al Al O O O O O Al O Al O Al Hg Hg O", "tags": "0010101110110011100001100000111101010111100011001100110001111111000011002121222112111212221121211121112122122111121222122221211111122211222212121111111111111111111", "positions_angstrom": [[1.993, 1.491, 8.622], [4.124, 2.274, 7.225], [1.129, 8.709, 12.568], [9.264, 4.665, 5.7], [8.619, 8.766, 9.583], [5.684, 2.677, 5.193], [4.71, 9.699, 9.231], [3.953, 4.846, 10.392], [7.961, 0.705, 10.024], [8.797, 4.752, 7.255], [7.109, 6.637, 14.191], [1.026, 5.663, 9.305], [2.145, 7.383, 7.685], [10.11, 0.345, 8.377], [6.905, 5.256, 10.562], [8.524, 1.782, 14.591], [3.709, 3.62, 9.35], [0.971, 0.713, 7.614], [4.201, 2.12, 5.619], [4.209, 0.537, 5.257], [8.827, 8.846, 5.71], [6.492, 1.355, 12.213], [8.692, 10.252, 8.946], [0.707, 1.694, 6.331], [6.186, 9.282, 5.69], [2.077, 8.446, 6.452], [9.853, 7.606, 6.02], [4.667, 9.713, 6.078], [2.943, 0.495, 15.531], [4.221, 7.676, 12.18], [7.123, 6.813, 10.812], [6.81, 4.788, 9.006], [0.854, 7.152, 8.649], [9.232, 3.372, 10.868], [7.365, 2.613, 7.324], [5.43, 4.786, 11.201], [4.688, 10.034, 7.666], [3.35, 9.111, 9.983], [0.642, 6.257, 11.84], [0.699, 8.104, 9.963], [1.564, 1.342, 15.579], [10.065, 7.369, 7.646], [2.804, 2.816, 5.046], [7.881, 3.848, 8.242], [5.351, 0.428, 10.062], [6.692, 0.351, 11.0], [1.689, 9.894, 7.057], [1.978, 3.761, 7.323], [0.282, 3.796, 10.95], [3.894, 6.364, 9.845], [3.549, 8.567, 5.777], [7.71, 10.076, 7.713], [4.225, 7.803, 10.565], [1.151, 5.122, 10.843], [2.926, 2.761, 8.192], [8.186, 3.61, 5.027], [1.425, 3.113, 5.938], [5.524, 8.333, 9.64], [8.416, 6.74, 15.134], [6.994, 9.36, 11.601], [7.934, 8.217, 10.948], [9.23, 7.958, 11.858], [8.151, 4.543, 11.284], [0.308, 7.814, 11.536], [9.304, 6.249, 5.284], [7.235, 2.443, 5.702], [7.643, 9.903, 6.103], [7.726, 0.898, 5.411], [8.878, 3.15, 9.306], [2.658, 4.725, 11.355], [0.268, 4.088, 5.367], [0.856, 7.983, 5.468], [7.614, 5.058, 22.632], [8.938, 8.574, 18.904], [1.07, 3.306, 22.256], [-0.264, 10.378, 13.903], [7.612, 1.559, 22.628], [-0.402, 10.307, 20.871], [8.985, 8.556, 21.157], [3.042, 10.117, 16.938], [9.058, 5.253, 15.429], [-0.404, 3.308, 20.869], [4.616, 5.269, 17.086], [6.473, 8.506, 18.444], [0.46, 6.706, 17.044], [2.321, 10.314, 20.673], [3.525, 8.817, 19.098], [1.071, 10.307, 22.258], [1.071, 6.805, 22.252], [6.321, 6.806, 22.26], [3.442, 1.424, 19.07], [10.053, 0.866, 15.658], [3.737, 8.558, 21.154], [2.015, 10.403, 18.672], [2.365, 8.558, 22.624], [7.591, 10.346, 18.478], [7.695, 6.786, 18.544], [6.064, 5.886, 18.178], [6.317, 3.306, 22.257], [4.113, 3.8, 13.644], [2.615, 3.216, 18.479], [5.78, 5.085, 13.911], [-0.078, 1.557, 22.684], [5.708, 0.228, 17.718], [2.365, 5.056, 22.623], [8.984, 1.557, 21.157], [9.9, 3.254, 18.517], [5.174, 8.56, 22.685], [4.847, 3.305, 20.866], [2.847, 4.108, 16.474], [8.782, 1.562, 19.09], [3.467, 5.085, 18.996], [4.734, 8.849, 17.482], [2.323, 6.808, 20.668], [9.669, 2.844, 16.611], [4.849, 6.808, 20.87], [3.732, 1.556, 21.157], [-0.076, 5.059, 22.682], [8.708, 10.488, 16.892], [7.572, 10.307, 20.673], [6.32, 10.307, 22.257], [8.983, 5.057, 21.157], [7.615, 8.557, 22.63], [7.964, 3.46, 15.63], [-0.076, 8.554, 22.683], [1.923, 6.614, 18.52], [3.593, 8.013, 14.171], [7.14, 3.644, 13.666], [4.285, 1.391, 15.539], [0.995, 1.778, 18.442], [6.957, 2.356, 16.905], [7.571, 6.807, 20.674], [-0.401, 6.806, 20.863], [5.172, 5.056, 22.681], [6.143, 4.635, 15.777], [8.841, 5.04, 18.957], [3.736, 5.056, 21.152], [5.171, 1.556, 22.683], [2.318, 3.302, 20.67], [2.363, 1.558, 22.632], [4.58, 3.226, 17.593], [7.569, 3.31, 20.673], [1.012, 8.586, 18.611], [4.851, 10.308, 20.864], [9.788, 7.391, 14.487], [-0.378, 8.315, 17.43], [2.868, 9.914, 14.31], [4.07, 5.967, 14.839], [0.495, 8.796, 14.343], [2.923, 4.532, 14.727], [1.259, 4.836, 14.554], [1.743, 7.499, 14.79], [8.373, 7.433, 16.639], [0.243, 9.366, 16.119], [9.109, 2.193, 11.916], [0.484, 6.192, 15.307], [1.014, 4.548, 18.562], [5.32, 1.753, 16.908], [4.899, 8.483, 15.524], [7.795, 2.119, 13.042], [3.22, 2.182, 12.549], [1.169, 0.674, 12.446], [3.461, 6.982, 17.304]]}, "run_times": ["melt and quench of 2 cells with the learned potential PET-MAD, 64 runs (163 atoms): 2,232 to 5,127 s each on 4 vCPUs (AMD EPYC, Intel Xeon).", "r²SCAN relaxation, 123 runs (163 atoms): 96 to 1,731 s each on 16 vCPUs (AMD EPYC, Intel Xeon).", "HSE06 single point, 3 runs (163 atoms): 412 to 767 s each on 16 vCPUs (AMD EPYC, Intel Xeon)."]}